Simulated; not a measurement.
{"series": "Ru(cyclo[C(CH2CH2)CHCHCHCH])(EtCp)* → Ru(EtCp)* + cyclo[C(CH2CH2)CHCHCHCH]* (EtCp is ethylcyclopentadienyl, C7H9), on the clean faces of conductors", "what_changes": "the face", "about": "These values are gathered from the members' own records, and the series may have further members that aren't given here. A pair of members is compared in the methods that have both. The methods disagree on it if two put it in opposite orders, each by more than any stated margin, and it's otherwise too close to tell if one is within that margin. Signs are counted likewise. A percentage is null where the mean size is within the margin. Agreement between methods doesn't show that they're right.", "quantities": [{"quantity": "the reaction's energy, in eV", "methods_and_checks": ["Plane-wave PAW DFT. rev-vdW-DF2 made the structures and vibrations, from starts that learned potentials proposed, and r²SCAN+rVV10, optB88-vdW and RPBE are single points on those structures. optB88-vdW is close kin to rev-vdW-DF2, so their agreement shows little, and RPBE has no dispersion, so it binds large fragments too weakly. A star marks what is adsorbed. Each fragment is alone in its cell on a clean face, where a film that grows is crowded and rough. Energies are electronic, with no zero-point energy unless they say so. Against 9 binding energies of H, O and small molecules on Ru, Rh and Ir, derived from measurements, the mean absolute error was 0.33 eV (29% of the mean size) in rev-vdW-DF2, 0.49 (43%) in r²SCAN+rVV10, 0.33 (29%) in optB88-vdW and 0.29 (25%) in RPBE. In rev-vdW-DF2, all of them were too strong. RPBE's error is mostly that of NH₃ and two alkanes, which it binds too weakly or not at all. In rev-vdW-DF2, 7 differences between them of over 0.2 eV (0.61 on average) were 25% off, and 100% had the right sign. So rev-vdW-DF2 missed our pass mark (0.2 eV and 25%, with differences under 50% off and 85% right in sign). Trends between faces are barely tested. No measured case had a halogen, a precursor or a large ligand, or was on Mo or a compound. In all 26 whole reactions that were checked against tabulated enthalpies (of metal halides, carbonyls and RuO₄), all four methods put the way from the gaseous precursor to the film too far uphill, by a mean 1.6 to 1.9 eV a molecule (47% to 57% of the mean size). Their spread doesn't show this error, and how it's shared among the steps is unknown."], "members": [{"member": "Ru(10-11)", "note": "Ru(cyclo[C(CH2CH2)CHCHCHCH])(EtCp)* has a ring that lies on the slab, and holds its Ru by only one carbon, so it's well on the way to splitting.", "rev-vdW-DF2": -0.78, "r²SCAN+rVV10": -0.84, "optB88-vdW": -0.82, "RPBE": -0.89}, {"member": "RuAl(110)", "note": "Ru(cyclo[C(CH2CH2)CHCHCHCH])(EtCp)* has a ring that lies on the slab, and holds its Ru by only one carbon, so it's well on the way to splitting.", "rev-vdW-DF2": -0.63, "r²SCAN+rVV10": -0.7, "optB88-vdW": -0.63, "RPBE": -0.8}], "agreement": {"margin": 0.05, "all methods but RPBE": {"on_each_member's_sign": {"agree": 2, "disagree": 0}, "on_each_pair's_order": {"agree": 1, "disagree": 0}}, "all methods": {"on_each_member's_sign": {"agree": 2, "disagree": 0}, "on_each_pair's_order": {"agree": 1, "disagree": 0}}, "r²SCAN+rVV10 against rev-vdW-DF2": {"on_each_member's_sign": {"agree": 2, "disagree": 0}, "on_each_pair's_order": {"agree": 1, "disagree": 0}, "mean_difference": -0.065, "mean_absolute_difference_as_percent_of_the_mean_size": 9.2, "mean_absolute_difference_in_changes_between_members_as_percent_of_their_mean_size": 6.7}, "optB88-vdW against rev-vdW-DF2": {"on_each_member's_sign": {"agree": 2, "disagree": 0}, "on_each_pair's_order": {"agree": 1, "disagree": 0}, "mean_difference": -0.02, "mean_absolute_difference_as_percent_of_the_mean_size": 2.8, "mean_absolute_difference_in_changes_between_members_as_percent_of_their_mean_size": 26.7}, "RPBE against rev-vdW-DF2": {"on_each_member's_sign": {"agree": 2, "disagree": 0}, "on_each_pair's_order": {"agree": 1, "disagree": 0}, "mean_difference": -0.14, "mean_absolute_difference_as_percent_of_the_mean_size": 19.9, "mean_absolute_difference_in_changes_between_members_as_percent_of_their_mean_size": 40.0}}}, {"quantity": "the barrier, as the rise from the reactants to the highest of them, the top and the products, in eV", "methods_and_checks": ["Plane-wave PAW DFT. rev-vdW-DF2 made the structures and vibrations, from starts that learned potentials proposed, and r²SCAN+rVV10, optB88-vdW and RPBE are single points on those structures. optB88-vdW is close kin to rev-vdW-DF2, so their agreement shows little, and RPBE has no dispersion, so it binds large fragments too weakly. A star marks what is adsorbed. Each fragment is alone in its cell on a clean face, where a film that grows is crowded and rough. Energies are electronic, with no zero-point energy unless they say so. Against 15 barriers of small molecules on Ru, Rh, Ir and NiAl, derived from measurements (three are those of functionals that match molecular beams, one of them RPBE), the mean absolute error was 0.41 eV (46% of the mean size) in rev-vdW-DF2, 0.50 (55%) in r²SCAN+rVV10, 0.35 (39%) in optB88-vdW and 0.16 (18%) in RPBE. On average rev-vdW-DF2 put the 7 from the gas 0.56 eV (77%) too low, the 5 splittings on the surface 0.29 eV (31%) too low and the 3 recombinations 0.28 eV (22%) too high. In rev-vdW-DF2, 29 differences between them of over 0.2 eV (0.87 on average) were 58% off, and 86% had the right sign. So rev-vdW-DF2 missed our pass mark (0.2 eV and 25%, with differences under 50% off and 85% right in sign). RPBE met it. Trends between faces are barely tested. No measured case had a halogen, a precursor or a large ligand, or was on Mo or a silicide. In all 26 whole reactions that were checked against tabulated enthalpies (of metal halides, carbonyls and RuO₄), all four methods put the way from the gaseous precursor to the film too far uphill, by a mean 1.6 to 1.9 eV a molecule (47% to 57% of the mean size). Their spread doesn't show this error, and how it's shared among the steps is unknown."], "members": [{"member": "Ru(10-11)", "note": "Ru(cyclo[C(CH2CH2)CHCHCHCH])(EtCp)* has a ring that lies on the slab, and holds its Ru by only one carbon, so it's well on the way to splitting.", "rev-vdW-DF2": 0.22, "r²SCAN+rVV10": 0.24, "optB88-vdW": 0.11, "RPBE": 0.19}, {"member": "RuAl(110)", "note": "Ru(cyclo[C(CH2CH2)CHCHCHCH])(EtCp)* has a ring that lies on the slab, and holds its Ru by only one carbon, so it's well on the way to splitting.", "rev-vdW-DF2": 0.61, "r²SCAN+rVV10": 0.68, "optB88-vdW": 0.56, "RPBE": 0.59}], "agreement": {"margin": 0.05, "all methods but RPBE": {"on_each_member's_sign": {"agree": 2, "disagree": 0}, "on_each_pair's_order": {"agree": 1, "disagree": 0}}, "all methods": {"on_each_member's_sign": {"agree": 2, "disagree": 0}, "on_each_pair's_order": {"agree": 1, "disagree": 0}}, "r²SCAN+rVV10 against rev-vdW-DF2": {"on_each_member's_sign": {"agree": 2, "disagree": 0}, "on_each_pair's_order": {"agree": 1, "disagree": 0}, "mean_difference": 0.045, "mean_absolute_difference_as_percent_of_the_mean_size": 10.8, "mean_absolute_difference_in_changes_between_members_as_percent_of_their_mean_size": 12.8}, "optB88-vdW against rev-vdW-DF2": {"on_each_member's_sign": {"agree": 2, "disagree": 0}, "on_each_pair's_order": {"agree": 1, "disagree": 0}, "mean_difference": -0.08, "mean_absolute_difference_as_percent_of_the_mean_size": 19.3, "mean_absolute_difference_in_changes_between_members_as_percent_of_their_mean_size": 15.4}, "RPBE against rev-vdW-DF2": {"on_each_member's_sign": {"agree": 2, "disagree": 0}, "on_each_pair's_order": {"agree": 1, "disagree": 0}, "mean_difference": -0.025, "mean_absolute_difference_as_percent_of_the_mean_size": 6.0, "mean_absolute_difference_in_changes_between_members_as_percent_of_their_mean_size": 2.6}}}]}